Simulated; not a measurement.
{"formula": "Mg4Bi", "space_group": "I4/m", "property": "Bader charges", "method": {"name": "r²SCAN, with Bader's analysis of the density", "program": "our DFT code", "known_error": "In our tests on over 100 crystals, our DFT code's and VASP's mean charges of an element differed by 0.01 e in the median, and by about 0.3 e at most, in perchlorates, where our DFT code's match a calculation with all the electrons."}, "notes": ["A Bader charge is not an oxidation state: in a salt it's usually smaller, and in an alloy it also counts how the atoms share the space.", "Our own script averages the atoms' charges, and gives any maximum of the density on a bond between two like atoms of a non-metal or metalloid to those atoms.", "Electrons between the atoms, as in an electride, count as an atom's unless the density has a maximum there.", "The values leave out spin–orbit coupling."], "structure": {"cell": {"a": 7.363, "c": 4.417}, "sites": [["Mg", "8h", 0.1939, 0.399, 0], ["Bi", "2a", 0, 0, 0]], "relaxed_in": "r²SCAN", "starting_structure": "a calculated one from the Alexandria database"}, "values": {"mean_charges_e": {"Mg": 0.67, "Bi": -2.7}, "mean_basin_volumes_Å3": {"Mg": 16.2, "Bi": 55.0}}, "ground_state": {"method": "r²SCAN", "program": "our DFT code", "energy_above_hull_meV_per_atom": 104, "magnetic_order": "none"}, "run_times": {"this_property": ["Our DFT code, r²SCAN single point with Bader charges (5 atoms, 768 k-points): 12 s on 4 vCPUs (AMD EPYC)."]}}